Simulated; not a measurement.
{"formula": "Rb2Na2IrO4", "space_group": "P2_1/c", "property": "band gap", "method": {"name": "HSE06, without phonons or spin–orbit coupling", "program": "dft", "known_error": "In our one test on a magnet of a 4d or 5d metal HSE06's gap was about 2 eV wider than the measured one, and in 44 magnetic insulators of 3d metals it missed by 0.7 eV on average."}, "notes": ["Whether the gap is direct is judged in the zone of the magnetic cell, which is twice as large as the crystal's primitive cell and folds its bands.", "Excitations within a partly filled d shell can absorb light far below this gap.", "Spin–orbit coupling, which is left out, may change this gap.", "The remaining notes are on the crystal's structure and ground state.", "The magnetic orders were compared without spin–orbit coupling, which is strong on Ir, and can change which is lowest.", "r²SCAN can choose the wrong magnetic order, or give one to a crystal that really has none."], "caution": "The crystal's structure or ground state is in some doubt; see the notes after the results.", "values": {"band_gap_eV": 2.53, "gap_type": "direct", "least_direct_gap_eV": 2.53, "band_gap_with_spin_orbit_eV": null}, "structure": {"cell": {"a": 6.276, "b": 10.962, "c": 9.789, "beta": 115.68}, "sites": [["Rb", "4e", 0.1472, 0.1325, 0.2723], ["Rb", "4e", 0.1763, 0.6328, 0.0057], ["Na", "4e", 0.0642, 0.1095, 0.9113], ["Na", "4e", 0.4417, 0.6115, 0.4096], ["Ir", "4e", 0.4913, 0.1332, 0.7375], ["O", "4e", 0.2317, 0.0479, 0.746], ["O", "4e", 0.2465, 0.7214, 0.7631], ["O", "4e", 0.2832, 0.2284, 0.5689], ["O", "4e", 0.2915, 0.5445, 0.5869]], "relaxed_in": "r²SCAN", "starting_structure": "a calculated one from the Materials Project"}, "ground_state": {"method": "r²SCAN", "program": "dft", "energy_above_hull_meV_per_atom": 0, "band_gap_eV": 1.19, "band_gap_with_spin_orbit_eV": 1.09, "magnetic_order": "antiferromagnetic"}, "notes_on_the_results": {"notes": ["HSE06 with spin–orbit coupling isn't set up here for magnets. The change that the coupling makes in r²SCAN would leave a gap of 2.42 eV, but what it does to this partly filled shell there needn't hold in HSE06.", "The remaining notes are on the crystal's structure and ground state.", "The ground state's band edges weren't searched for again with spin–orbit coupling, so its gap with that may be too wide."]}, "run_times": {"this_property": ["HSE06 single point with band energies (72 atoms, 4 k-points, bands at 2 k-points, spin-polarised): 73 s on 32 vCPUs (AMD EPYC)."]}}